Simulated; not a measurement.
{"formula": "ZrCo2Ni4", "space_group": "I4/mmm", "property": "magnetic moments under pressure", "method": {"name": "r²SCAN, from cells of slightly less and more volume with the shape and atoms relaxed, at 0 K", "program": "dft", "known_error": "In our tests of r²SCAN on three strongly magnetic metals, the net moment's fall with pressure was within 12% of the measured one in two of them, but three times too small in YFe₂, and in 29 crystals whose d ln m/d ln V was 1 or more, another meta-GGA found no magnetic order in half, and typically differed by a factor of two in the rest."}, "notes": ["The remaining notes are on the crystal's structure and ground state.", "r²SCAN puts the magnetic metals Cr, Fe and Co too low in energy beside many of their compounds, so one that has been made can seem unstable, most of all where that element is among its competing phases.", "r²SCAN can give a metal moments that are too large, or that the real one lacks, and can choose the wrong order."], "values": {"log_moment_slope_with_log_volume": 0.87, "hydrostatic_bulk_modulus_GPa": 193}, "structure": {"cell": {"a": 6.054, "c": 4.627}, "sites": [["Zr", "2a", 0, 0, 0], ["Co", "4d", 0, 0.5, 0.25], ["Ni", "8h", 0.3046, 0.3046, 0]], "relaxed_in": "r²SCAN", "starting_structure": "a calculated one from the Alexandria database"}, "ground_state": {"method": "r²SCAN", "program": "dft", "energy_above_hull_meV_per_atom": 79, "magnetic_order": "ferromagnetic"}, "notes_on_the_results": {"notes": ["With 2% less and more volume (steps of 0.02 in ln V), and the shape and atoms relaxed, in the same magnetic order, the pressure changes by +4.05 and −3.69 GPa, which is a bulk modulus of 193 GPa. Each 1% of volume changes a by 0.34% and c by 0.32%.", "The integral of the spin density's size, which is 0.95 μB per atom, changes by −1.77% when squeezed and by +1.73% when stretched, so d ln m/d ln V is 0.87. The net moment changes by −0.060 and +0.059 μB per formula unit."]}, "run_times": {"this_property": ["r²SCAN relaxation in a fixed cell, 5 runs (7 atoms, 11×11×11 k-mesh, spin-polarised): from 17 s (1 step) to 26 s (3 steps) on 16 vCPUs (Intel Xeon), summing to 1.8 min."]}}